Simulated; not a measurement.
{"formula": "Cd3Se2S", "space_group": "Cc", "property": "Raman spectrum", "method": {"name": "harmonic modes at Γ, from force constants by displacements in r²SCAN+rVV10, and Born charges and Raman tensors by perturbation theory in r²SCAN, with Placzek's formula for a powder's areas at 532 nm and 300 K, off resonance", "program": "The DFT code, with our own scripts for the modes, their symmetries and their areas", "known_error": "In our tests on 40 insulators, half of 110 measured Raman lines were met within 1.4%, and nine in ten within 7%; the line of largest area was the one that is measured strongest in 8 of 10 crystals (whose spectra we took from memory), and no efficiency was set against a measured one."}, "notes": ["Strongest means of largest area. Widths aren't calculated, and a narrow line may stand taller.", "Only a few kinds of bond are examined in naming a mode's motion, so it may also stretch others.", "Stability away from Γ wasn't calculated.", "The remaining notes are on the crystal's structure and ground state.", "The gap in r²SCAN+rVV10 is typically 20 to 30% too narrow, by our tests."], "caution": "Some of these results are doubtful; see the notes after them.", "structure": {"cell": {"a": 7.366, "b": 12.766, "c": 7.362, "beta": 109.42}, "sites": [["Cd", "4a", 0, 0.0779, 0], ["Cd", "4a", 0.0025, 0.2439, 0.5121], ["Cd", "4a", 0.0154, 0.4163, 0.0131], ["Se", "4a", 0.3802, 0.084, 0.1332], ["Se", "4a", 0.3814, 0.2524, 0.6327], ["S", "4a", 0.3809, 0.4185, 0.1338]], "relaxed_in": "r²SCAN+rVV10", "starting_structure": "a calculated one from the Alexandria database"}, "values": {"lines_allowed_by_symmetry": 33, "strongest_line_cm-1": 131, "strongest_line_percent_of_area": 18, "strongest_line_efficiency_1e-9_per_cm_per_sr": 52, "total_efficiency_1e-9_per_cm_per_sr": 280, "lines": [{"frequency_cm-1": 33, "symmetry": "A″", "area_percent_of_strongest": null, "kinetic_energy_and_motion": "Cd 69%, Se 27%"}, {"frequency_cm-1": 33, "symmetry": "A′", "area_percent_of_strongest": null, "kinetic_energy_and_motion": "Cd 70%, Se 26%"}, {"frequency_cm-1": 41, "symmetry": "A′", "area_percent_of_strongest": null, "kinetic_energy_and_motion": "Cd 71%, Se 27%"}, {"frequency_cm-1": 43, "symmetry": "A″", "area_percent_of_strongest": null, "kinetic_energy_and_motion": "Cd 76%, Se 20%"}, {"frequency_cm-1": 48, "symmetry": "A″", "area_percent_of_strongest": null, "kinetic_energy_and_motion": "Cd 77%, Se 19%"}, {"frequency_cm-1": 49, "symmetry": "A′", "area_percent_of_strongest": null, "kinetic_energy_and_motion": "Cd 79%"}, {"frequency_cm-1": 62, "symmetry": "A″", "area_percent_of_strongest": 11, "kinetic_energy_and_motion": "Cd 79%, Se 17%"}, {"frequency_cm-1": 63, "symmetry": "A′", "area_percent_of_strongest": 13, "kinetic_energy_and_motion": "Cd 79%, Se 17%"}, {"frequency_cm-1": 64, "symmetry": "A″", "area_percent_of_strongest": 5, "kinetic_energy_and_motion": "Cd 81%, Se 15%"}, {"frequency_cm-1": 66, "symmetry": "A′", "area_percent_of_strongest": 6, "kinetic_energy_and_motion": "Cd 83%"}, {"frequency_cm-1": 125, "symmetry": "A″", "area_percent_of_strongest": 2, "kinetic_energy_and_motion": "Cd 94%"}, {"frequency_cm-1": 126, "symmetry": "A′", "area_percent_of_strongest": 2, "kinetic_energy_and_motion": "Cd 95%"}, {"frequency_cm-1": 128, "symmetry": "A″", "area_percent_of_strongest": "<1", "kinetic_energy_and_motion": "Cd 91%"}, {"frequency_cm-1": 131, "symmetry": "A′", "area_percent_of_strongest": 100, "kinetic_energy_and_motion": "Cd 95%"}, {"frequency_cm-1": 131, "symmetry": "A″", "area_percent_of_strongest": 2, "kinetic_energy_and_motion": "Cd 92%"}, {"frequency_cm-1": 170, "symmetry": "A′", "area_percent_of_strongest": 63, "kinetic_energy_and_motion": "Se 65%, Cd 35%; stretches Cd–Se"}, {"frequency_cm-1": 171, "symmetry": "A′", "area_percent_of_strongest": 66, "kinetic_energy_and_motion": "Se 64%, Cd 36%; stretches Cd–Se"}, {"frequency_cm-1": 172, "symmetry": "A″", "area_percent_of_strongest": 62, "kinetic_energy_and_motion": "Se 64%, Cd 36%; stretches Cd–Se"}, {"frequency_cm-1": 176, "symmetry": "A″", "area_percent_of_strongest": "<1", "kinetic_energy_and_motion": "Se 75%, Cd 25%; stretches Cd–Se"}, {"frequency_cm-1": 177, "symmetry": "A′", "area_percent_of_strongest": 2, "kinetic_energy_and_motion": "Se 77%, Cd 23%; stretches Cd–Se"}, {"frequency_cm-1": 179, "symmetry": "A′", "area_percent_of_strongest": 4, "kinetic_energy_and_motion": "Se 74%, Cd 25%; stretches Cd–Se"}, {"frequency_cm-1": 179, "symmetry": "A″", "area_percent_of_strongest": 2, "kinetic_energy_and_motion": "Se 75%, Cd 25%; stretches Cd–Se"}, {"frequency_cm-1": 185, "symmetry": "A′", "area_percent_of_strongest": 4, "kinetic_energy_and_motion": "Se 74%, Cd 24%; stretches Cd–Se"}, {"frequency_cm-1": 187, "symmetry": "A″", "area_percent_of_strongest": 15, "kinetic_energy_and_motion": "Se 77%, Cd 22%; stretches Cd–Se"}, {"frequency_cm-1": 189, "symmetry": "A″", "area_percent_of_strongest": 4, "kinetic_energy_and_motion": "Se 79%, Cd 21%; stretches Cd–Se"}, {"frequency_cm-1": 189, "symmetry": "A′", "area_percent_of_strongest": 5, "kinetic_energy_and_motion": "Se 74%, Cd 24%; stretches Cd–Se"}, {"frequency_cm-1": 192, "symmetry": "A″", "area_percent_of_strongest": 3, "kinetic_energy_and_motion": "Se 76%, Cd 23%; stretches Cd–Se"}, {"frequency_cm-1": 257, "symmetry": "A′", "area_percent_of_strongest": 47, "kinetic_energy_and_motion": "S 86%; stretches Cd–S"}, {"frequency_cm-1": 264, "symmetry": "A″", "area_percent_of_strongest": 32, "kinetic_energy_and_motion": "S 88%; stretches Cd–S"}, {"frequency_cm-1": 268, "symmetry": "A″", "area_percent_of_strongest": 23, "kinetic_energy_and_motion": "S 87%; stretches Cd–S"}, {"frequency_cm-1": 268, "symmetry": "A′", "area_percent_of_strongest": 36, "kinetic_energy_and_motion": "S 87%; stretches Cd–S"}, {"frequency_cm-1": 274, "symmetry": "A′", "area_percent_of_strongest": 16, "kinetic_energy_and_motion": "S 88%; stretches Cd–S"}, {"frequency_cm-1": 279, "symmetry": "A″", "area_percent_of_strongest": 18, "kinetic_energy_and_motion": "S 92%; stretches Cd–S"}], "optical_modes_by_where_symmetry_allows_them": {"Raman and infrared": "16A′ + 17A″"}, "mean_electronic_permittivity": 6.17}, "ground_state": {"method": "r²SCAN+rVV10", "program": "dft", "energy_above_hull_meV_per_atom": 3, "magnetic_order": "none"}, "notes_on_the_results": {"notes": ["Its lines under 50 cm⁻¹ aren't counted among the strongest, in the shares or in the efficiencies. They lie close to the laser's own line, and their areas go nearly as the inverse square of an unsure frequency. As calculated, and in percent of the strongest line above 50 cm⁻¹, those areas are under 1 at 33, 2 at 33, under 1 at 41, 4 at 43, 13 at 48 and 16 at 49 cm⁻¹.", "The line at 171 cm⁻¹ is 66% as strong as the strongest, so the calculation's error could make them change places.", "In the vibration at 131 cm⁻¹, with the largest move of an atom taken as 0.1 Å, the first-order changes of length include +0.07 to +0.08 Å for Cd–S (2.54 Å long) and −0.06 to −0.03 Å for Cd–Se (2.63 to 2.64 Å long).", "For the three strongest lines above 50 cm⁻¹, the sites with at least 15% of the kinetic energy are: Cd3 (34%), Cd1 (31%) and Cd2 (31%) in the A′ line at 131 cm⁻¹; Se1 (35%), Se2 (28%) and Cd2 (17%) in the A′ line at 171 cm⁻¹; Se2 (35%) and Se1 (30%) in the A′ line at 170 cm⁻¹. An element's sites are numbered in the structure's order.", "With a least direct gap of only 1.16 eV in r²SCAN+rVV10, the Raman strengths are rough, and in our test a gap of 1.2 eV gave ZnO the wrong strongest line. They grow fast as a gap narrows, so any error in the gap shows in them, and a laser of 2.33 eV that is near the real gap, or above it, gives other strengths, by resonance.", "Polar modes are given at their transverse frequencies, with only the Raman area that is scattered within about 15 cm⁻¹ of those. Their longitudinal and oblique waves scatter at other frequencies, up to 287 cm⁻¹, and are left out of the lines, the total and the shares."]}, "run_times": {"this_property": ["r²SCAN+rVV10 finite-difference Γ-point phonons with their ground state (12 atoms, 80 k-points): 6.2 min on 16 vCPUs (AMD EPYC).", "r²SCAN DFPT permittivity and Born charges with their ground state (12 atoms, 80 k-points, 6×6×6 k-mesh for the density and further k-points of its own for the field's response): 3.9 min on 16 vCPUs (AMD EPYC).", "r²SCAN DFPT Raman tensors and χ⁽²⁾ with their ground state (12 atoms, 3×3×3 k-mesh, 8×8×8 k-mesh for the density and further k-points of its own for the field's response): 45 min on 16 vCPUs (AMD EPYC).", "Together these used 15 vCPU-hours."]}}